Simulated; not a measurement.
{"material": "MoAl4", "space_group": "Cm (8)", "method": "Plane-wave PAW DFT in our DFT code, on a perfect, fully ordered crystal, which may really be disordered, or stable only at another pressure or temperature. The main method, r²SCAN, relaxed it at 0 K within its space group, and searched its primitive cell for a lower electronic or magnetic state. Its Fermi surface is in r²SCAN, PBEsol, LAK (the meta-GGA of Lebeda, Aschebrock and Kümmel), HSE06 and r²SCAN with spin–orbit coupling, all from that structure and any moments, with no further search. Spin–orbit coupling is left out unless it's named. The interpolated bands were cut into sheets at a row of energies, for a thermal mean at 295 K, and Chambers's formula was summed over the electrons' semiclassical orbits on them, without magnetic breakdown. Except in any section on phonons, the scattering isn't calculated. Every state is assumed to have either the same mean free path λ or the same relaxation time, whose size then cancels from the weak-field Hall coefficient.", "definitions": "The Hall tensor R is that of E = (R B) × J, and is negative for electrons. Its mean is a third of its trace. The Hall density is 1/|eR|, from that mean, and counts the carriers only for a single round pocket. ρλ is the resistivity times an equal path, and its mean is that of the mean conductivity. The Hall mobility is the size of the mean R over the mean resistivity, so in an anisotropic metal it mixes directions. It's left out where the anisotropy is extreme, or puts it above the mobility for every choice of axes. The ballistic conductance is per area of the named plane. x lies along a, y in the plane of a and b, and z at right angles to both.", "tests": "Our tests, as shares of a Hall tensor's largest component (or of 0.5e-10 m³/C, if that is more), for assumed scattering: in the main method, finer meshes and sheets moved about 4,000 metals' tensors at 0 K by a median 0.3%, about one in 100 by over 10%, and the worst by 56%. Our own sum over the triangles stands in for the orbits where the usual sheets failed, where ρλ differs over tenfold between directions, or where the tensors at 0 and 295 K lie very far apart. In PBEsol, VASP with BoltzTraP2 repeated 131 cells of up to 8 atoms within a median 2.5% for equal paths and 5% for equal times, though a tenth were over about 20% off, and the worst 73%. The finer settings moved the mean transverse magnetoresistance at 100 T nm by a median 0.3% of itself and up to 20%, where it's over 0.001%. HSE06's k-mesh is twice as coarse as the others', and neither it nor the phonons' meshes were tested.", "lab_check": "Our Hall coefficients missed their lab check, which was fixed beforehand for equal paths. In 15 nonmagnetic compounds at room temperature, two of them silicides and none an aluminide, the main method's differed from the measured ones by a median 59%, with one sign wrong, and 5 of 14 elements' signs were wrong too. For equal times the compounds' differed by 57%, with no sign wrong. With the phonons' own scattering they differed by 39%, with no sign wrong, in the 14 that gave a value. Most of the measurements are of films or were read off figures, and three doubtful ones were left out. Other studies of three of our worst misses, which we looked for only afterwards, differ from those used by up to tenfold and lie nearer to ours, so these figures may overstate our errors up to twofold.", "series": ["The Al–Mo system: Hall coefficients"], "doubts": ["Some of these results are doubtful; see the notes after them."], "with_the_phonons'_scattering": "Its phonons weren't calculated, so its stability is unchecked too.", "Hall_coefficient_at_295_K_for_assumed_scattering_1e-10_m3_C": {"r²SCAN": {"equal_mean_free_paths": {"xx": 7.51, "xz": -0.876, "yy": -0.208, "zx": -0.41, "zz": 9.32, "mean": 5.54}, "equal_relaxation_times": {"xx": 4.78, "xz": 1.4, "yy": -13.5, "zx": -0.775, "zz": -0.945, "mean": -3.22}}, "PBEsol": {"equal_mean_free_paths": {"xx": 8.03, "xz": -2.0, "yy": 0.001, "zx": -1.29, "zz": 10.9, "mean": 6.31}, "equal_relaxation_times": {"xx": 4.07, "xz": 0.319, "yy": -13.8, "zx": -1.17, "zz": 0.007, "mean": -3.25}}, "LAK": {"equal_mean_free_paths": {"xx": 7.19, "xz": -0.787, "yy": 0.124, "zx": -0.267, "zz": 9.13, "mean": 5.48}, "equal_relaxation_times": {"xx": 4.34, "xz": 2.49, "yy": -13.1, "zx": -0.03, "zz": -2.11, "mean": -3.62}}, "HSE06": {"equal_mean_free_paths": {"xx": 8.91, "xz": -0.604, "yy": -1.62, "zx": -0.541, "zz": 9.21, "mean": 5.5}, "equal_relaxation_times": {"xx": 7.19, "xz": 2.92, "yy": -15.8, "zx": -1.09, "zz": -2.68, "mean": -3.76}}, "r²SCAN with spin–orbit coupling": {"equal_mean_free_paths": {"xx": 7.82, "xz": -1.03, "yy": -0.286, "zx": -0.634, "zz": 9.45, "mean": 5.66}, "equal_relaxation_times": {"xx": 4.86, "xz": 1.04, "yy": -13.5, "zx": -1.05, "zz": -0.693, "mean": -3.1}}}, "its_mean_for_equal_paths": {"sign": "All 5 methods with a value have it positive, though they share that assumption.", "range_across_methods_1e-10_m3_C": 0.83, "as_percent_of_their_mean_size": 15.0, "equal_times_give_the_opposite_sign_in": ["r²SCAN", "PBEsol", "LAK", "HSE06", "r²SCAN with spin–orbit coupling"]}, "by_band_in_r²SCAN_for_equal_paths": {"about": "The bands near the Fermi level, upwards in energy, but for those with next to no part. Two that a screw axis sticks together on a face of the zone count as one.", "bands": [{"percent_of_the_conductivity": 3.5, "part_of_the_mean_Hall_coefficient_1e-10_m3_C": 0.986}, {"percent_of_the_conductivity": 56.7, "part_of_the_mean_Hall_coefficient_1e-10_m3_C": 7.33}, {"percent_of_the_conductivity": 39.7, "part_of_the_mean_Hall_coefficient_1e-10_m3_C": -2.78}]}, "magnetoresistance": {"about": "The rise of the resistivity in a field, in % and to no finer than 0.001, for equal paths. It depends only on the field times the path. A mean is over fields and currents along x, y and z. These values have no lab check.", "transverse_mean": {"r²SCAN": {"100 T nm": 1.1, "1000 T nm": 40.0}, "PBEsol": {"100 T nm": 1.3, "1000 T nm": 42.0}, "LAK": {"100 T nm": 1.2, "1000 T nm": 40.0}, "HSE06": {"100 T nm": 0.99, "1000 T nm": 37.0}, "r²SCAN with spin–orbit coupling": {"100 T nm": 1.2, "1000 T nm": 40.0}}, "longitudinal_mean": {"r²SCAN": {"100 T nm": 0.41, "1000 T nm": 13.0}, "PBEsol": {"100 T nm": 0.47, "1000 T nm": 14.0}, "LAK": {"100 T nm": 0.4, "1000 T nm": 13.0}, "HSE06": {"100 T nm": 0.33, "1000 T nm": 11.0}, "r²SCAN with spin–orbit coupling": {"100 T nm": 0.42, "1000 T nm": 13.0}}, "in_r²SCAN_at_100_T_nm": {"field along x": {"current along x": 0.32, "current along y": 2.0, "current along z": 0.49}, "field along y": {"current along x": 1.0, "current along y": 0.67, "current along z": 0.96}, "field along z": {"current along x": 0.73, "current along y": 1.7, "current along z": 0.24}}}, "Fermi_surface": {"r²SCAN": {"rho_lambda_1e-16_ohm_m2": {"xx": 32.5, "xz": 8.95, "yy": 70.9, "zx": 8.95, "zz": 30.2, "mean": 35.8}, "mean_speed_1e5_m_s": 3.05, "ballistic_conductance_1e15_S_m2": {"(001)": 0.247, "(100)": 0.221, "(010)": 0.128, "(110)": 0.216, "(101)": 0.201, "(011)": 0.24, "(111)": 0.199}}, "PBEsol": {"rho_lambda_1e-16_ohm_m2": {"xx": 32.1, "xz": 8.57, "yy": 68.8, "zx": 8.57, "zz": 30.7, "mean": 35.9}, "mean_speed_1e5_m_s": 2.76, "ballistic_conductance_1e15_S_m2": {"(001)": 0.241, "(100)": 0.222, "(010)": 0.13, "(110)": 0.217, "(101)": 0.201, "(011)": 0.236, "(111)": 0.199}}, "LAK": {"rho_lambda_1e-16_ohm_m2": {"xx": 32.1, "xz": 8.98, "yy": 72.7, "zx": 8.98, "zz": 29.6, "mean": 35.4}, "mean_speed_1e5_m_s": 3.16, "ballistic_conductance_1e15_S_m2": {"(001)": 0.252, "(100)": 0.225, "(010)": 0.128, "(110)": 0.219, "(101)": 0.203, "(011)": 0.245, "(111)": 0.201}}, "HSE06": {"rho_lambda_1e-16_ohm_m2": {"xx": 34.2, "xz": 9.96, "yy": 66.9, "zx": 9.96, "zz": 33.2, "mean": 37.5}, "mean_speed_1e5_m_s": 3.58, "ballistic_conductance_1e15_S_m2": {"(001)": 0.231, "(100)": 0.212, "(010)": 0.131, "(110)": 0.207, "(101)": 0.187, "(011)": 0.225, "(111)": 0.185}}, "r²SCAN with spin–orbit coupling": {"rho_lambda_1e-16_ohm_m2": {"xx": 32.6, "xz": 8.95, "yy": 72.6, "zx": 8.95, "zz": 30.0, "mean": 35.9}, "mean_speed_1e5_m_s": 3.05, "ballistic_conductance_1e15_S_m2": {"(001)": 0.247, "(100)": 0.221, "(010)": 0.127, "(110)": 0.215, "(101)": 0.201, "(011)": 0.241, "(111)": 0.199}}}, "at_0_K": {"Hall_coefficient_1e-10_m3_C": {"r²SCAN": {"equal_mean_free_paths": {"xx": 6.35, "xz": -0.075, "yy": -1.64, "zx": 0.785, "zz": 9.34, "mean": 4.69}, "equal_relaxation_times": {"xx": 5.45, "xz": 1.35, "yy": -13.7, "zx": -0.854, "zz": -0.325, "mean": -2.86}}}, "largest_change_of_a_component_with_finer_meshes_and_sheets_in_r²SCAN": {"equal_mean_free_paths": {"1e-10_m3_C": 0.02, "percent_of_the_largest_component": 0.2}, "equal_relaxation_times": {"1e-10_m3_C": 0.024, "percent_of_the_largest_component": 0.2}}}, "copper_calculated_likewise": {"Hall_coefficient_at_295_K_1e-10_m3_C": {"with_the_phonons'_scattering": {"r²SCAN": -0.399, "PBEsol": -0.389, "RPBE": -0.477}, "equal_mean_free_paths": {"r²SCAN": -0.357, "PBEsol": -0.358, "LAK": -0.35, "HSE06": -0.375}, "equal_relaxation_times": {"r²SCAN": -0.452, "PBEsol": -0.453, "LAK": -0.444, "HSE06": -0.472}}, "transverse_magnetoresistance_at_100_T_nm_percent": {"r²SCAN": 0.027, "PBEsol": 0.027, "LAK": 0.027, "HSE06": 0.028}}, "structure_in_r²SCAN": {"conventional_cell": {"lengths_A": [5.2406, 17.7076, 5.195], "angles_deg": [90.0, 99.71, 90.0]}, "primitive_vectors_A": [[2.6203, -8.8538, 0.0], [2.6203, 8.8538, 0.0], [-0.8759, 0.0, 5.1206]], "fractional_sites": [["Mo", 0.0001, 0.0001, 0.9997], ["Mo", 0.7949, 0.5207, 0.6616], ["Mo", 0.5207, 0.7949, 0.6616], ["Al", 0.4884, 0.4884, 0.8421], ["Al", 0.8433, 0.8433, 0.481], ["Al", 0.0534, 0.2887, 0.7743], ["Al", 0.2887, 0.0534, 0.7743], ["Al", 0.059, 0.5265, 0.4127], ["Al", 0.5265, 0.059, 0.4127], ["Al", 0.939, 0.6901, 0.1841], ["Al", 0.6901, 0.939, 0.1841], ["Al", 0.2582, 0.4119, 0.3021], ["Al", 0.4119, 0.2582, 0.3021], ["Al", 0.2163, 0.7146, 0.9205], ["Al", 0.7146, 0.2163, 0.9205]]}, "notes_on_the_results": {"doubts": ["In HSE06 the program warned of a possible lower state, with a gap or unpaired spins, though true metals can get that warning too. None was searched for.", "The mean Hall coefficient's sign depends on the scattering: r²SCAN's for equal paths is the opposite of that for equal times, and so may be wrong.", "In r²SCAN its ρλ differs 3.2-fold between directions, so a polycrystal's Hall coefficient can lie far from this mean."]}, "run_times": ["r²SCAN relaxation of the crystal, with a search for lower electronic states, in our DFT code (15 atoms): 462 s on 32 vCPUs (AMD EPYC).", "r²SCAN Fermi sheets at 295 K, with their orbits in a magnetic field, in our DFT code (15 atoms): 292 s on 16 vCPUs (Intel Xeon).", "r²SCAN Fermi sheets at 0 K, with their orbits in a magnetic field, in our DFT code, 2 runs (15 atoms): 53 to 286 s each on 16 vCPUs (AMD EPYC, Intel Xeon).", "PBEsol Fermi sheets at 295 K, with their orbits in a magnetic field, in our DFT code (15 atoms): 95 s on 16 vCPUs (AMD EPYC).", "LAK Fermi sheets at 295 K, with their orbits in a magnetic field, in our DFT code (15 atoms): 125 s on 16 vCPUs (AMD EPYC).", "HSE06 Fermi sheets at 295 K, with their orbits in a magnetic field, in our DFT code (15 atoms): 255 s on 16 vCPUs (AMD EPYC 9R45).", "r²SCAN with spin–orbit coupling Fermi sheets at 295 K, with their orbits in a magnetic field, in our DFT code (15 atoms): 662 s on 16 vCPUs (Intel Xeon)."]}